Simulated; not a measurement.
{"formula": "Sc2Mg3Zr2", "space_group": "Cmmm", "property": "electric field gradients and quadrupole couplings", "method": {"name": "r²SCAN", "program": "dft", "known_error": "In our tests on 74 crystals, 83 quadrupole couplings of various elements lay typically 10% from the measured ones, and within 25% four times in five, though small ones can be far off."}, "notes": ["The gradients are for atoms at rest. Vzz is the tensor's principal value of largest size. A coupling is the size of eQVzz/h, for the isotope's tabulated quadrupole moment Q (Stone, IAEA, INDC(NDS)-0833, 2021). A site's number counts its element's sites in the structure's order."], "caution": "Some of these results are doubtful; see the notes after them.", "structure": {"cell": {"a": 3.201, "b": 32.366, "c": 3.178}, "sites": [["Sc", "4i", 0, 0.14, 0], ["Mg", "2a", 0, 0, 0], ["Mg", "4j", 0, 0.4329, 0.5], ["Zr", "4j", 0, 0.292, 0.5]], "relaxed_in": "r²SCAN", "starting_structure": "a calculated one from the Alexandria database"}, "values": {"sites": {"Sc": {"Vzz_1e21_V_per_m2": -0.2, "asymmetry": 0.07, "Vzz_axis": "along a (towards a neighbouring Sc)", "isotope": "45Sc", "quadrupole_coupling_size_MHz": 1.08, "highest_NQR_line_MHz": 0.232}, "Mg1": {"Vzz_1e21_V_per_m2": 0.34, "asymmetry": 0.26, "isotope": "25Mg", "quadrupole_coupling_size_MHz": 1.66, "highest_NQR_line_MHz": 0.491}, "Mg2": {"Vzz_1e21_V_per_m2": -0.15, "asymmetry": 0.05, "isotope": "25Mg", "quadrupole_coupling_size_MHz": 0.707, "highest_NQR_line_MHz": 0.212}, "Zr": {"Vzz_1e21_V_per_m2": 3.86, "asymmetry": 0.41, "isotope": "91Zr", "quadrupole_coupling_size_MHz": 16.4, "highest_NQR_line_MHz": 4.77}}}, "ground_state": {"method": "r²SCAN", "program": "dft", "energy_above_hull_meV_per_atom": 94, "magnetic_order": "none"}, "notes_on_the_results": {"notes": ["At Mg1, Mg2 and Zr, a coarser mesh of k-points may change the gradient by up to a quarter, or by 0.04 × 10²¹ V/m² where it is small."]}, "run_times": {"this_property": ["r²SCAN single point with electric field gradients, 2 runs (7 atoms): 6 s (1,360 k-points) and 23 s (2,560 k-points) on 16 vCPUs."]}}